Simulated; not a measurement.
{"formula": "MnAlO3", "space_group": "P-1", "property": "electronic permittivity and Born charges", "method": {"name": "HSE06 perturbation theory, with the ions held, on the structure from r²SCAN+U (U = 1.7 eV on Mn), in its magnetic order", "program": "dft", "known_error": "In our tests of HSE06 on 15 magnetic insulators, beside four in which it gave no value or didn't finish, the electronic permittivity was typically 6% from the measured one, and no crystal's mean error was much over 10%, except in two compounds of Eu, whose values were 20 and 51% too high."}, "notes": ["The indices and the reflectance, at normal incidence, hold well below the gap and above the vibrations, and the polarisability is by Clausius and Mossotti's relation. A single permittivity is a mean over directions, and the single index and the reflectance follow from the mean electronic permittivity. The principal indices are listed lowest first, and the birefringence is their spread.", "Tensors have x along a and y in the plane of a and b, and a Born tensor is that of the atom at its site's listed position, with a row for each direction of the field. An element's sites are numbered in the structure's order.", "The structure's stability wasn't tested in HSE06.", "The remaining notes are on the crystal's structure and ground state.", "In our tests on oxides, the gap in r²SCAN with a U missed measured ones by 0.5 eV on average, and was about as often too wide as too narrow.", "r²SCAN+U can choose the wrong magnetic order, or give one to a crystal that really has none."], "structure": {"cell": {"a": 4.793, "b": 4.921, "c": 5.175, "alpha": 63.66, "beta": 88.92, "gamma": 62.39}, "sites": [["Mn", "2i", 0.1436, 0.216, 0.4415], ["Al", "2i", 0.351, 0.8001, 0.0444], ["O", "2i", 0.0528, 0.9972, 0.2458], ["O", "2i", 0.2856, 0.2655, 0.7592], ["O", "2i", 0.4141, 0.3517, 0.2182]], "relaxed_in": "r²SCAN+U (U = 1.7 eV on Mn)", "starting_structure": "a calculated one from the Materials Project"}, "values": {"electronic_permittivity": 4.26, "refractive_index": 2.07, "principal_refractive_indices": [1.905, 2.11, 2.172], "birefringence": 0.267, "reflectance_below_the_gap": 0.121, "electronic_polarisability_Å3_per_formula_unit": 5.86, "electronic_permittivity_tensor": [[4.48, 0.35, -0.27], [0.35, 3.99, 0.26], [-0.27, 0.26, 4.33]], "born_charges_e": [{"site": "Mn", "mean": 3.14, "tensor": [[3.51, 0.4, -0.22], [0.31, 3.05, 0.06], [-0.28, 0.18, 2.86]]}, {"site": "Al", "mean": 3.35, "tensor": [[3.22, -0.19, -0.14], [0.19, 3.02, 0.26], [0.07, 0.01, 3.8]]}, {"site": "O1", "mean": -2.12, "tensor": [[-2.34, -0.25, 0.1], [-0.26, -1.95, -0.47], [0.06, -0.46, -2.07]]}, {"site": "O2", "mean": -2.15, "tensor": [[-1.98, -0.06, -0.55], [-0.24, -2.15, -0.06], [-0.73, 0.01, -2.33]]}, {"site": "O3", "mean": -2.22, "tensor": [[-2.42, 0.1, 0.82], [0, -1.97, 0.21], [0.88, 0.26, -2.26]]}]}, "ground_state": {"method": "r²SCAN+U", "program": "dft", "energy_above_hull_meV_per_atom": 45, "magnetic_order": "antiferromagnetic"}, "run_times": {"this_property": ["HSE06 single point (10 atoms, 48 k-points, spin-polarised): 1.9 min on 16 vCPUs (Intel Xeon).", "HSE06 DFPT permittivity and Born charges with their ground state (10 atoms, 48 k-points, further k-points of its own for the field's response, spin-polarised): 4.8 min on 16 vCPUs (Intel Xeon).", "Together these used 1.8 vCPU-hours."]}}